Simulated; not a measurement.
{"formula": "Ca2CdAsP", "space_group": "Cmc2_1", "property": "electric field gradients and quadrupole couplings", "method": {"name": "r²SCAN+rVV10", "program": "dft", "known_error": "In our tests on 74 crystals, 83 quadrupole couplings of various elements lay typically 10% from the measured ones, and within 25% four times in five, though small ones can be far off."}, "notes": ["The gradients are for atoms at rest. Vzz is the tensor's principal value of largest size. A coupling is the size of eQVzz/h, for the isotope's tabulated quadrupole moment Q (Stone, IAEA, INDC(NDS)-0833, 2021). A site's number counts its element's sites in the structure's order.", "The remaining notes are on the crystal's structure and ground state.", "The gap in r²SCAN+rVV10 is typically 20 to 30% too narrow, by our tests."], "caution": "Some of these results are doubtful; see the notes after them.", "structure": {"cell": {"a": 4.227, "b": 16.02, "c": 7.188}, "sites": [["Ca", "4a", 0, 0.0369, 0], ["Ca", "4a", 0, 0.2047, 0.3569], ["Cd", "4a", 0, 0.4009, 0.1644], ["As", "4a", 0, 0.4342, 0.7902], ["P", "4a", 0, 0.1797, 0.763]], "relaxed_in": "r²SCAN+rVV10", "starting_structure": "a calculated one, made by putting other elements into a structure from the Materials Project or the Crystallography Open Database and relaxing it with the learned potential PET-OMat"}, "values": {"sites": {"Ca1": {"Vzz_1e21_V_per_m2": 0.97, "asymmetry": 0.58, "isotope": "43Ca", "quadrupole_coupling_size_MHz": 0.953, "highest_NQR_line_MHz": 0.197}, "Ca2": {"Vzz_1e21_V_per_m2": 1.67, "asymmetry": 0.13, "isotope": "43Ca", "quadrupole_coupling_size_MHz": 1.65, "highest_NQR_line_MHz": 0.353}, "Cd": {"Vzz_1e21_V_per_m2": 5.7, "asymmetry": 0.78}, "As": {"Vzz_1e21_V_per_m2": 11.2, "asymmetry": 0.88, "Vzz_axis": "at 37° to its shortest bond (to Cd)", "isotope": "75As", "quadrupole_coupling_size_MHz": 84.4, "highest_NQR_line_MHz": 47.3}, "P": {"Vzz_1e21_V_per_m2": -4.68, "asymmetry": 0.36}}}, "ground_state": {"method": "r²SCAN+rVV10", "program": "dft", "energy_above_hull_meV_per_atom": 0, "magnetic_order": "none"}, "notes_on_the_results": {"notes": ["By Löwdin's projections, As's p orbital along the axis of Vzz holds 1.39 electrons, and the two across it 1.49 each on average. These counts move charge from anions to cations, so they compare only between sites with like neighbours, and to about 0.03 electron. In our tests an imbalance of under 0.2 electron followed the gradient poorly.", "Where the asymmetry is near 1, Vzz's sign and axis say little."]}, "run_times": {"this_property": ["r²SCAN+rVV10 single point with electric field gradients (10 atoms, 162 k-points): 70 s on 4 vCPUs (Intel Xeon).", "r²SCAN+rVV10 single point (10 atoms, 162 k-points): 96 s on 4 vCPUs (Intel Xeon).", "Together these used 11 vCPU-minutes."]}}